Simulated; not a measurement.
{"formula": "HgPuCl6", "space_group": "C2/m", "property": "refractive index and optical absorption", "method": {"name": "r²SCAN+rVV10 by independent particles, moved to HSE06's gap, without excitons, local fields, phonons or spin–orbit coupling", "program": "dft", "known_error": "We have no test on magnets, and in our tests on 54 other crystals with direct gaps over 1.2 eV, it missed the refractive index measured below the gap by 3% on average."}, "notes": ["In a magnet one shift for all transitions is crude, and those within an ion's own shell, which colour many such crystals, are missing. Local fields would lower the index and the absorption most for light polarised perpendicular to its layers. In our tests on four layered semiconductors, that index less the one within the layers was 0.2 to 0.6 too high, so a large birefringence may be half the real one, and a small one many times too small or of the wrong sign. With Pu, spin–orbit coupling could lower the edge by anything from almost nothing to about 1.2 eV, and no value from this spectrum is corrected for that. If p, d or f levels of Hg and Pu form a band edge, spin–orbit coupling mixes them, which can brighten a weak or forbidden transition, though not one that parity forbids, and can shrink the spread between polarisations. r²SCAN+rVV10 misplaces the f levels of Pu, so the transitions from or to them are unreliable.", "Spin–orbit coupling, which is left out, splits a partly filled f shell, and may change the gap and this spectrum markedly.", "The onsets share the error of HSE06's gap. We have no test on such magnets, and in our tests on four magnetic dioxides of actinides HSE06 missed the measured gap by 0.3 eV on average.", "Coordinates of k are in the reciprocal axes of the conventional cell.", "The remaining notes are on the crystal's structure and ground state.", "A partly filled 5f shell has several states in r²SCAN, and a calculation can end in one that is up to 0.1 eV per atom above the lowest, with another gap and another ranking of the magnetic orders.", "r²SCAN puts the filled 5f levels of plutonium too high and the empty ones too low, so the real gap may be much wider than r²SCAN's, as it was by 1.5 to 2 eV in our tests of three dioxides.", "r²SCAN+rVV10 can choose the wrong magnetic order, or give one to a crystal that really has none."], "caution": "The crystal's structure or ground state is in some doubt; see the notes after the results.", "structure": {"cell": {"a": 6.58, "b": 10.872, "c": 6.57, "beta": 108.75}, "sites": [["Hg", "2a", 0, 0, 0], ["Pu", "2d", 0, 0.5, 0.5], ["Cl", "4i", 0.2586, 0, 0.7376], ["Cl", "8j", 0.2498, 0.1656, 0.2476]], "relaxed_in": "r²SCAN+rVV10", "starting_structure": "a calculated one from the Alexandria database"}, "values": {"refractive_index_at_long_wavelengths": 2.0, "electronic_permittivity": 4.02, "refractive_index_at_589_nm": 2.16, "refractive_index_at_589_nm_by_polarisation": {"along b": 2.0, "at 52° from c": 2.18, "at 33° from a": 2.28}, "birefringence_at_long_wavelengths": 0.141, "birefringence_at_589_nm": 0.279, "abbe_number": null, "onset_of_direct_absorption_at_1_per_μm_eV": 2.25, "onset_above_band_gap_eV": 0.06, "onset_of_direct_absorption_at_10_per_μm_eV": 3.16, "direct_absorption_at_589_nm_per_μm": 0, "efficiency_of_an_ideal_solar_cell_0.5_μm_thick_by_direct_absorption_percent": 16.1}, "ground_state": {"method": "r²SCAN+rVV10", "program": "dft", "energy_above_hull_meV_per_atom": 61, "magnetic_order": "ferromagnetic", "kind_of_order_is_decided_in_this_method": false}, "notes_on_the_results": {"notes": ["Every transition is moved up by 1.05 eV, which makes the least direct gap 2.24 eV, as in HSE06. The band gap in HSE06 is 2.19 eV, and without phonons nothing is absorbed between the two.", "The transition across r²SCAN+rVV10's least direct gap, at the zone-boundary point k = (0.5, 0.5, 0), is forbidden or nearly so: its Kane energy 2|p|²/m is under 0.01 eV. No transition at that point up to 3.0 eV higher has a mean Kane energy of 1 eV.", "Some polarisation reaches 1 per μm at 2.24 eV, and at 2.41 eV all of them do, a spread of 0.17 eV. The first polarisation lies at 27° from c and the last along b, 90° apart.", "Up to 9 eV, the mean ε₂, smoothed by 0.1 eV, has 6 peaks, of which the lowest in energy and the most prominent are 0.55 at 2.4 eV, 2.5 at 4.4 eV, 4.7 at 6.7 eV and 3.2 at 8.2 eV.", "The mean index rises by 0.0363 from 656 to 486 nm, for an Abbe number of 31.9, which doesn't count, since the crystal absorbs at or near those wavelengths.", "Sunlight (AM1.5G) offers 10.9 mA/cm² above the band gap of 2.19 eV, of which a film 500 nm thick on a mirror, with no reflection at its front, absorbs 9.3 by direct transitions. With only the radiative loss of a perfect absorber with that gap, a film's efficiency would be 16.1%.", "The remaining notes are on the crystal's structure and ground state.", "The ground state's moments on plutonium are the spins alone, without the orbital moments that spin–orbit coupling brings. The real moments on plutonium, and their order, may be quite different, or they may vanish.", "The magnetic order is undecided, since the lowest states are too close to rank with confidence."]}, "run_times": {"this_property": ["HSE06 single point with band energies, 2 runs (8 atoms, 36 k-points, bands at 5 k-points, spin-polarised): 2.5 to 2.6 min each on 16 vCPUs (Intel Xeon).", "PBEsol+U single point, 2 runs (8 atoms, 18 k-points, spin-polarised): 12 to 14 s each on 4 vCPUs (Intel Xeon).", "PBEsol+U search for the lowest filling of the orbitals (8 atoms, 18 k-points, spin-polarised, light settings): 43 s on 4 vCPUs (Intel Xeon).", "r²SCAN+rVV10 single point with independent-particle optics, 2 runs (8 atoms, 192 k-points, spin-polarised): 61 s (1 k-point for the optics, 25 empty bands) and 7.5 min (53 empty bands, k·p interpolation between the k-points) on 16 vCPUs (Intel Xeon).", "Together these used 3.7 vCPU-hours."]}}